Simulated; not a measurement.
{"property": "core-level binding energies and their shifts (XPS)", "surface": "bare NiAl(110)", "species": "HNMe2 (dimethylamine), adsorbed whole. Its N is bonded to 1 Al of the surface.", "structure_from": "r²SCAN+rVV10 in our DFT code relaxed it, after a search with a learned potential. It's the lowest structure found in which the adsorbate stays whole, and its reactions, which may lead lower, weren't searched for. In that functional it lies at -1.21 eV from the clean slab and the free adsorbate.", "series": ["Core levels after adsorption of ammonia and the methylamines on bare NiAl(110), changing the number of methyl groups", "Core levels after adsorption of the secondary amines on bare NiAl(110), changing the alkyl groups", "Core levels after adsorption of HNMe2 on bare silicides and aluminides, changing the compound"], "slab": "The slab was cut from the bulk crystal, with 4 atomic layers. The lowest 2 are held at the bulk's places. Here its cell has 32 Ni, 32 Al, 2 C, N and 7 H in all, on 0.92 nm², which makes 1.08 of the added species per nm².", "definition": "A binding energy is the energy that takes one electron out of that atom's core shell, with the other electrons relaxed and the nuclei held, as in the main line of an X-ray photoelectron spectrum (XPS). It counts from the Fermi level. For a shift from a gas, the clean face's work function is added. A shift is this line less the other, so that a positive one is a higher binding energy. Its initial-state part is the change in the depth of the shell's Kohn–Sham level without a hole, and its final-state part is the rest, which is negative where the hole is better screened. Satellites, multiplets and vibrations are left out.", "method": "Plane-wave PAW DFT in VASP 6.6.1, in r²SCAN, RPBE and PBEsol, all on that one structure, with a cutoff of 450 eV, real-space projectors, Gaussian smearing of 0.15 eV, a Γ-centred 3×3 mesh, and the Coulomb kernel cut off across the vacuum. The PAW files are Ni, Al_GW, C, N_GW and H. Each energy is the difference of two self-consistent total energies, with and without the hole (ΔSCF). The hole is spherical and has no spin, and the rest of the core is frozen. The runs have no spin. The electron goes to the Fermi level. Our own classical correction, for a charge and its mirror image with the calculated dipole, takes out the repulsion of the hole's periodic images. Charges are Bader's, from critic2, and count the hole's own. They're only a rough guide to a shift, since a hole makes its atom's basin swell, and the border between two atoms of one element moves easily. So a species' gain of Bader electrons overstates what the hole draws from the slab, most of all where its atom is bonded to the surface. A bond here is a distance within about 0.4 Å of the sum of two covalent radii.", "scale": "The calculation gives only differences, so each functional is made to match one measured line of each element, which no shift depends on: N 1s at 405.52 eV in NH3 gas (as given by Jana and Herbert, 2023); C 1s at 290.84 eV in CH4 gas (as given by Wang and Chong, 2025); Al 2p3/2 at 72.7 eV from the Fermi level in aluminium (as given by Preobrajenski et al., 2021); Ni 2p3/2 at 852.8 eV from the Fermi level in NiAl (as given by Hsu et al., 1988).", "known_errors": "Our lab check was on faces of metals, clean and with atoms or small molecules. r²SCAN missed 19 measured shifts of the substrate's own top atoms by 0.07 eV on average, or 20% of their mean size (RPBE by 0.06 eV and PBEsol by 0.06 eV), and by 0.1 at most, and had the right sign in 15 of the 15 of 0.2 eV or more. It missed 34 binding energies by 0.20 eV on average, or 0.05% (RPBE by 0.26 eV and PBEsol by 0.27 eV), and by 0.7 at most. In a change of those from one species or surface to another it missed by 0.29 eV, or 23% of the changes' mean size. That met our own marks. It had no case like this one, with such a species on this sort of substrate, so these values' errors may be larger. The scale of Al is set in a metallic crystal, and carries over to other materials less well. On such scales r²SCAN's binding energies of gases were off from measurements by -0.1 to +0.1 eV for Sn, -1.2 to -0.3 eV for Ti, -1.1 to -0.3 eV for Cr, +0.3 to +0.4 eV for Fe and +0.2 to +0.9 eV for Co (at most 0.3%), and no other element was tested. A distance between such a line and another element's has that error too, and shifts between like compounds should be surer. On the molecules by which we chose the PAW files, r²SCAN's shifts differed on average from those of all-electron PySCF, whose whole core relaxes, by 0.04 eV for N (1%; 8 molecules; 0.02 eV in the final-state part alone), 0.05 eV for C (1%; 10 molecules; 0.03 eV in the final-state part alone), 0.15 eV for Al (6%; 6 molecules; 0.09 eV in the final-state part alone) and 0.08 eV for Ni (8%; 3 molecules; 0.23 eV in the final-state part alone). In tests on Al, Cu or Ru, a line moved by 0.02 eV on average and 0.07 at most with the holes twice as far apart, at the same coverage (6 holes, in PBEsol); by 0.01 eV on average and 0.02 at most with a finer k-mesh (6 holes, in PBEsol); by 0.04 eV on average and 0.14 at most with a cutoff of 600 eV and exact projectors (6 holes, in r²SCAN). At the top of a tall species the holes' distance moved one by 0.11 eV. No thicker slab of a metal was tested. No shift of a surface species from a free molecule was checked against measurements, and such a one also has the error of the face's vacuum level. The lines are for this coverage, and include the field of the species in the other cells. In three PBEsol tests outside metals, a quarter of the coverage moved a line by 0.14 to 0.37 eV, or 14 to 27% of the species' change to the vacuum level. A line also depends on its structure: bonds 0.02 Å shorter moved one molecule's Hf 4f by 0.22 eV.", "substrate": {"about": "Its own lines are of a hole in a supercell of 128 atoms of the bulk crystal, at the slab's calculated lattice. The scales' crystals have lattices of their own, so even a pure metal's line can differ a little from the one that sets its scale.", "binding_energy_eV": {"Ni 2p3/2": {"r²SCAN": 852.87, "RPBE": 852.87, "PBEsol": 852.87}, "Al 2p3/2": {"r²SCAN": 72.42, "RPBE": 72.48, "PBEsol": 72.46}}, "clean_face's_work_function_eV": {"r²SCAN": 4.83, "RPBE": 4.62, "PBEsol": 4.81}, "work_function_with_the_species_in_r²SCAN_eV": 3.61}, "lines": [{"line": "N 1s", "atom": "N1", "which_is": "N in HNMe2, bonded to H and 2 C, and to Al of the surface", "atoms_like_it_with_itself": 1, "bond_lengths_ang": {"H": [1.02], "C": [1.48, 1.48], "surface Al": [2.11]}, "height_over_the_clean_face's_outermost_heavy_atom_ang": 2.4, "binding_energy_eV": {"r²SCAN": 400.33, "RPBE": 400.33, "PBEsol": 400.37}, "shifts": [{"from": "free HNMe2's N bonded to H and 2 C", "eV": {"r²SCAN": 0.29, "RPBE": 0.11, "PBEsol": 0.22}, "initial-state_part_in_r²SCAN_eV": 3.01, "final-state_part_in_r²SCAN_eV": -2.72}], "in_r²SCAN": {"bader_charge_without_and_with_the_hole_e": [-1.31, -1.29], "species'_gain_of_bader_electrons_with_the_hole": 0.34, "correction_for_the_hole's_images_already_included_eV": -0.07}}, {"line": "C 1s", "atom": "C2", "which_is": "C in HNMe2, bonded to 3 H and N", "atoms_like_it_with_itself": 2, "bond_lengths_ang": {"H": [1.09, 1.09, 1.09], "N": [1.48]}, "height_over_the_clean_face's_outermost_heavy_atom_ang": 3.0, "doubt": "With a hole in every cell the work function is under 2 eV, so the species probably draws too many electrons. In one such test, putting the holes twice as far apart cut those by 30%, and the line by 0.11 eV.", "binding_energy_eV": {"r²SCAN": 286.08, "RPBE": 286.07, "PBEsol": 286.0}, "shifts": [{"from": "free HNMe2's C bonded to 3 H and N", "eV": {"r²SCAN": -0.5, "RPBE": -0.67, "PBEsol": -0.6}, "initial-state_part_in_r²SCAN_eV": 1.72, "final-state_part_in_r²SCAN_eV": -2.22}], "in_r²SCAN": {"bader_charge_without_and_with_the_hole_e": [0.27, -0.81], "species'_gain_of_bader_electrons_with_the_hole": 0.34, "correction_for_the_hole's_images_already_included_eV": -0.11}}, {"line": "Al 2p3/2", "atom": "Al3", "which_is": "surface Al bonded to 6 Ni and 2 Al, and to N of the species", "atoms_like_it_with_itself": 1, "bond_lengths_ang": {"Ni": [2.5, 2.52, 2.52, 2.53, 2.72, 2.73], "Al": [2.87, 2.9], "species N": [2.11]}, "height_over_the_clean_face's_outermost_heavy_atom_ang": 0.2, "binding_energy_eV": {"r²SCAN": 72.72, "RPBE": 72.78, "PBEsol": 72.76}, "shifts": [{"from": "the substrate's own line", "eV": {"r²SCAN": 0.3, "RPBE": 0.3, "PBEsol": 0.3}, "initial-state_part_in_r²SCAN_eV": 0.42, "final-state_part_in_r²SCAN_eV": -0.12}], "in_r²SCAN": {"bader_charge_without_and_with_the_hole_e": [1.73, 0.32], "correction_for_the_hole's_images_already_included_eV": 0.0}}], "agreement_of_the_functionals": {"shifts_whose_sign_they_agree_on": 3, "shifts_whose_sign_they_disagree_on": 0, "their_mean_span": "0.12 eV, or 33% of the shifts' mean size"}, "clean_face's_top_atoms'_binding_energies_in_r²SCAN_eV": ["Al bonded to 6 Ni and 4 Al, 0.0 Å deep: 72.25", "Al bonded to 8 Ni and 6 Al, 2.1 Å deep: 72.27"], "structure": {"about": "In Å, with z along the outward normal. The atoms with lines are numbered, and the rest of the species and the slab's nearest atoms follow.", "cell_ang": [[11.43, 0.0, 0.0], [-5.715, 8.082, 0.0], [0.0, 0.0, 21.0]], "atoms": ["N1 0.00 0.00 0.00", "C2 -0.38 1.25 0.68", "Al3 0.14 0.14 -2.10", "C 1.15 -0.63 0.67", "H -1.27 1.67 0.21", "H -0.57 1.07 1.75", "H 0.43 1.97 0.57", "H -0.79 -0.65 0.06", "H 1.39 -1.57 0.18", "H 0.93 -0.80 1.73", "H 2.01 0.03 0.59", "Ni 1.56 2.16 -2.55", "Ni 1.56 -1.89 -2.56", "Ni -1.31 2.15 -2.56", "Ni -1.31 -1.89 -2.55", "Ni 1.53 0.13 -4.44", "Ni -1.28 0.13 -4.44", "Al 2.99 0.14 -2.38", "Al -2.75 0.13 -2.38", "Al 0.13 2.16 -4.44", "Al 0.12 -1.89 -4.44"]}, "run_times": ["the ground state of a slab in VASP, in PBEsol and then RPBE and then r²SCAN (74 atoms): 1,527 s on 16 vCPUs (AMD EPYC).", "a core hole of a slab in VASP, in PBEsol and then RPBE and then r²SCAN, 3 runs (74 atoms): 691 to 993 s each on 16 vCPUs (AMD EPYC, Intel Xeon)."]}